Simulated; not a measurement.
{"formula": "Ba6PtRu2O12Cl2", "space_group": "P-3m1", "property": "refractive index and optical absorption", "method": {"name": "r²SCAN by independent particles, moved to HSE06's gap, without excitons, local fields, phonons or spin–orbit coupling", "program": "dft", "known_error": "We have no test on magnets, and in our tests on 54 other crystals with direct gaps over 1.2 eV, it missed the refractive index measured below the gap by 3% on average."}, "notes": ["In a magnet one shift for all transitions is crude, and those within an ion's own shell, which colour many such crystals, are missing. If p, d or f levels of Pt form a band edge, spin–orbit coupling mixes them, which can brighten a weak or forbidden transition, though not one that parity forbids, and can shrink the spread between polarisations.", "Spin–orbit coupling, which is left out, may change the gap and this spectrum.", "The onsets share the error of HSE06's gap. In our one test on a magnet of a 4d or 5d metal HSE06's gap was about 2 eV wider than the measured one, and in 44 magnetic insulators of 3d metals it missed by 0.7 eV on average.", "The remaining notes are on the crystal's structure and ground state.", "The magnetic orders were compared without spin–orbit coupling, which is strong on Ru, and can change which is lowest.", "r²SCAN can choose the wrong magnetic order, or give one to a crystal that really has none."], "caution": "Some of these results are doubtful; see the notes after them.", "values": {"refractive_index_at_long_wavelengths": 2.02, "electronic_permittivity": 4.08, "refractive_index_at_589_nm": 2.11, "refractive_index_at_589_nm_by_polarisation": {"across c": 2.09, "along c": 2.13}, "birefringence_at_long_wavelengths": 0.047, "birefringence_at_589_nm": 0.052, "abbe_number": null, "onset_of_direct_absorption_at_1_per_μm_eV": 2.77, "onset_above_band_gap_eV": 0.14, "onset_of_direct_absorption_at_10_per_μm_eV": 3.1, "direct_absorption_at_589_nm_per_μm": 0, "efficiency_of_an_ideal_solar_cell_0.5_μm_thick_by_direct_absorption_percent": 7.7}, "structure": {"cell": {"a": 5.825, "c": 15.143}, "sites": [["Ba", "2d", "1/3", "2/3", 0.081], ["Ba", "2d", "1/3", "2/3", 0.3644], ["Ba", "2d", "1/3", "2/3", 0.7863], ["Pt", "1a", 0, 0, 0], ["Ru", "2c", 0, 0, 0.1816], ["O", "6i", 0.1517, 0.8483, 0.9133], ["O", "6i", 0.1609, 0.8391, 0.2424], ["Cl", "2d", "1/3", "2/3", 0.5775]], "relaxed_in": "r²SCAN", "starting_structure": "a measured one from the Crystallography Open Database"}, "ground_state": {"method": "r²SCAN", "program": "dft", "energy_above_hull_meV_per_atom": 1, "magnetic_order": "antiferromagnetic"}, "notes_on_the_results": {"notes": ["Every transition is moved up by 1.24 eV, which makes the least direct gap 2.64 eV, as in HSE06. That is also its band gap.", "The transition across r²SCAN's least direct gap is weak: its Kane energy 2|p|²/m is 0.02 eV, as a mean over polarisations (0.04 across c and 0.00 along c). The first transition at that point whose mean Kane energy is 1 eV or more lies 2.92 eV higher.", "Some polarisation reaches 1 per μm at 2.65 eV, and at 3.20 eV all of them do, a spread of 0.56 eV. By axis, it is first reached at 2.76 eV across c and 3.17 eV along c. In between, the strongest absorption falls back to 0.62 per μm, at 2.74 eV.", "Up to 10 eV, the mean ε₂, smoothed, has 6 peaks, of which the lowest in energy and the most prominent are 1.3 at 3.4 eV, 2.2 at 4.4 eV, 5.3 at 7.3 eV and 3.9 at 8.6 eV.", "The mean index rises by 0.0953 from 656 to 486 nm, for an Abbe number of 11.6, which doesn't count, since the crystal absorbs at or near those wavelengths.", "Sunlight (AM1.5G) offers 4.6 mA/cm² above the band gap of 2.64 eV, of which a film 500 nm thick on a mirror, with no reflection at its front, absorbs 3.6. With only the radiative loss of a perfect absorber with that gap, a film's efficiency would be 7.7%.", "The order of its spins splits polarisations that the given structure makes alike, so the spread of the onsets is unsure, and the birefringence may owe something to that order.", "The remaining notes are on the crystal's structure and ground state.", "A non-collinear magnetic order, of which none was calculated, is likely to be lower.", "Without a U, the gap in r²SCAN of a compound with moments on an open d shell can be several times too narrow."]}, "run_times": {"this_property": ["HSE06 single point with band energies (46 atoms, 10 k-points, bands at 6 k-points, spin-polarised): 2.1 min on 32 vCPUs (AMD EPYC).", "r²SCAN single point with independent-particle optics, 2 runs (46 atoms, 96 k-points, spin-polarised): 5.0 min (1 k-point for the optics, 153 empty bands) and 3.3 h (262 empty bands) on 16 vCPUs (AMD EPYC).", "Together these used 55 vCPU-hours."]}}